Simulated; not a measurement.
{"formula": "CoAs3", "space_group": "Im-3", "property": "the optical frequencies, with the atoms that move in each", "method": {"name": "lattice dynamics at Γ, starting from the crystal as relaxed in HSE06+D3", "program": "our DFT code", "run_in": "HSE06+D3", "as_run": ["Our DFT code calculated the vibrations at Γ by perturbation theory in HSE06+D3, for the relaxed crystal. The force constants come from a coarser k-mesh than usual, and are corrected by the change that r²SCAN shows between the two."], "in_general": "The harmonic frequencies at the zone centre of the primitive cell are calculated in the ground state's own method and magnetic order, for a metal or an insulator. They leave out the longitudinal shift, anharmonicity and the rest of the zone, so they can't show that a crystal is stable. Against 15 or more crystals' measurements, r²SCAN's and HSE06's highest frequency was typically 2 or 3% off, more if soft. Our DFT code gives the force constants, or VASP the forces on displaced atoms, from which our own scripts take them. The scripts impose the crystal's symmetry and the acoustic sum rule, and find the modes."}, "notes": ["Our DFT code calculated the vibrations at Γ by perturbation theory in HSE06+D3, for the relaxed crystal. The force constants come from a coarser k-mesh than usual, and are corrected by the change that r²SCAN shows between the two."], "structure": {"cell": {"a": 8.057}, "sites": [["Co", "8c", 0.25, 0.25, 0.25], ["As", "24g", 0, 0.1505, 0.3425]], "relaxed_in": "HSE06+D3", "starting_structure": "a measured one from the Crystallography Open Database"}, "values": {"lowest_optical_vibration_at_Γ_in_cm⁻¹": 130, "highest_vibration_at_Γ_without_the_longitudinal_shift_in_cm⁻¹": 363}, "notes_on_the_results": {"notes": ["Optical vibrations at Γ in cm⁻¹, each with the element that has the largest share of its kinetic energy: 130 (×3, 97% As), 135 (×3, 100% As), 171 (64% As), 176 (×3, 84% As), 186 (×3, 100% As), 196 (×2, 64% As), 226 (×2, 100% As), 232 (×3, 91% As), 242 (×3, 100% As), 248 (100% As), 268 (×3, 61% As), 269 (×3, 100% As), 287 (100% As), 301 (×2, 100% As), 326 (×3, 78% Co), 340 (×3, 62% Co), 342 (64% Co), 357 (×2, 64% Co), 363 (×3, 73% Co). In a polar crystal these are the transverse frequencies.", "Each element's frequency in cm⁻¹, if one of its atoms moved in every primitive cell, all in step, with the other atoms held, as a root mean square over sites and directions: Co 308 and As 230. The root mean square of all the frequencies at Γ, with the three acoustic ones as zero, is 252 cm⁻¹."]}, "run_times": {"this_calculation": ["Our DFT code, HSE06+D3 DFPT Γ-point phonons with their ground state (16 atoms, 3×3×3 k-mesh): 8.0 min on 16 vCPUs (AMD EPYC).", "Our DFT code, r²SCAN DFPT Γ-point phonons with their ground state, 2 runs (16 atoms): 2.9 min (3×3×3 k-mesh) and 11 min (6×6×6 k-mesh) on 16 vCPUs.", "Together these used 5.8 vCPU-hours."]}}